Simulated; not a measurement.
{"material": "ZnSe₀.₆₈₇₅Te₀.₃₁₂₅/In₀.₃₁₂₅Al₀.₃₁₂₅Ga₀.₃₇₅As₀.₃₁₂₅P₀.₂₅Sb₀.₄₃₇₅ on InP(110)", "family": "junctions between semiconductors of different families", "design": {"substrate": "InP", "face": "110", "first": "ZnSe0.6875Te0.3125", "second": "In0.3125Al0.3125Ga0.375As0.3125P0.25Sb0.4375"}, "junction": "ZnSe₀.₆₈₇₅Te₀.₃₁₂₅/In₀.₃₁₂₅Al₀.₃₁₂₅Ga₀.₃₇₅As₀.₃₁₂₅P₀.₂₅Sb₀.₄₃₇₅ on InP(110)", "substrate": "InP", "face": "110", "method": "VASP. Each layer is strained to the substrate's lattice and relaxed in r²SCAN+rVV10. Its band edges are HSE06's, plus the shift that spin–orbit coupling gives the valence edge in r²SCAN. A superlattice of the two, relaxed in r²SCAN, lines them up. An alloy's conduction edge is the centre of its lowest unfolded valley. Its valence edge comes from the centre of its cell's three top levels, split again by the standard three-band formula, with its parents' calculated splitting under this strain and the cell's own strength of spin–orbit coupling.", "check_against_measurements": {"summary": "Against 14 measured junctions between families, the barrier for holes missed by 0.38 eV on average and by up to 0.75. Ten have germanium or its tin alloy as one side, six of them from one laboratory, and all ten steps came out too large in size. Only two join a III–V to a II–VI, and both came out about 0.2 eV too small. The other two, with silicon and copper chloride, came out 0.6 eV too small, and silicon-rich layers were left out of these rules after that was seen. Ten were measured on (001), where the offset depends on the interface's make-up, and all were calculated on (110). Barriers for electrons missed by 0.34 on average, their changes were no better than predicting none, and the gaps weren't scored.", "properties": {"barrier for holes": {"bar": "missed, with values 0.38 eV off on average against a bar of 0.34, though its error in a change is 0.17 where predicting no change has 0.49", "least_change_taken_as_resolved": "0.65 eV"}}, "failed": {"barrier for electrons": "an error in a change of 0.34 eV, against a bar of 0.17 and 0.33 for predicting no change"}}, "limits": "The atoms are at rest and the interfaces abrupt. Each layer is taken as coherent and uniform, whether or not it could be grown so. This method's gaps are mostly too small, by up to about 0.3 eV in cubic III–V compounds, 0.5 in cubic II–VI ones and 0.9 in ZnO, so it can close a narrow gap that is really open. Real interfaces between families mix and dope each other, which is left out. Against the centre of the top levels in cells of 256 atoms, in r²SCAN without spin–orbit coupling, an alloy's valence edge was mostly within 0.04 eV, but up to 0.12 too low in alloys of very unlike anions, whose highest, partly localised level lay up to 0.18 above it. The small cell also mixes the valleys, so the conduction edge can lie 0.3 eV above the cell's lowest level, and is then uncertain by about 0.1.", "definition": "A barrier is the step in energy that a carrier meets in passing from the first layer into the second, as the mean of the superlattice's two interfaces. For electrons it is the second layer's conduction edge less the first's, and for holes the first layer's valence edge less the second's.", "barriers_eV": {"HSE06": {"electrons": 0.131, "holes": -0.753}, "HSE06 with spin–orbit coupling": {"electrons": 0.131, "holes": -0.747}}, "alignment_as_calculated": "of type II, with electrons in the first layer and holes in the second, whose edges lie 0.95 eV apart, though its smaller barrier is near enough to zero for the method's error to change the type", "first_layer": {"material": "ZnSe0.6875Te0.3125", "cell": "one special quasirandom structure of 32 atoms", "unstrained_a_by_Vegards_law_A": 5.785, "mean_strain_in_plane_percent": 1.73, "strain_along_growth_axis_percent": -1.12, "mean_tensile_stress_in_plane_GPa": 2.0, "mean_bond_lengths_A": {"Zn–Se": 2.485, "Zn–Te": 2.619}, "band_gap_eV": {"HSE06": 1.838, "HSE06 with spin–orbit coupling": 1.696}, "HSE06_valleys_above_conduction_edge_eV": {"Γ": [0.0], "L": [1.0, 0.99, 1.22, 1.21], "X": [1.46, 1.46, 1.42], "Δ": [1.53, 1.53, 1.52]}, "splitting_of_top_two_valence_bands_from_its_parents_under_this_strain_eV": 0.131, "small_cells_own_highest_level_above_the_valence_edge_eV": 0.047, "structure_before_relaxing": {"cell_A": [[8.323, 0.0, 0.0], [0.0, 11.77, 0.0], [0.0, 0.0, 8.098]], "symbols": ["Zn", "Se", "Zn", "Se", "Zn", "Te", "Zn", "Se", "Zn", "Se", "Zn", "Se", "Zn", "Se", "Zn", "Te", "Zn", "Se", "Zn", "Se", "Zn", "Se", "Zn", "Se", "Zn", "Se", "Zn", "Te", "Zn", "Te", "Zn", "Te"], "positions_A": [[0.0, 0.0, 1.012], [0.0, 1.471, 3.037], [2.081, 2.942, 3.037], [2.081, 4.414, 1.012], [0.0, 0.0, 5.061], [0.0, 1.471, 7.085], [2.081, 2.942, 7.085], [2.081, 4.414, 5.061], [0.0, 5.885, 1.012], [0.0, 7.356, 3.037], [2.081, 8.828, 3.037], [2.081, 10.299, 1.012], [0.0, 5.885, 5.061], [0.0, 7.356, 7.085], [2.081, 8.828, 7.085], [2.081, 10.299, 5.061], [4.161, 0.0, 1.012], [4.161, 1.471, 3.037], [6.242, 2.942, 3.037], [6.242, 4.414, 1.012], [4.161, 0.0, 5.061], [4.161, 1.471, 7.085], [6.242, 2.942, 7.085], [6.242, 4.414, 5.061], [4.161, 5.885, 1.012], [4.161, 7.356, 3.037], [6.242, 8.828, 3.037], [6.242, 10.299, 1.012], [4.161, 5.885, 5.061], [4.161, 7.356, 7.085], [6.242, 8.828, 7.085], [6.242, 10.299, 5.061]]}, "structure_after_relaxing": {"cell_A": [[8.323, 0.0, 0.0], [0.0, 11.77, 0.0], [0.0, 0.0, 8.09]], "symbols": ["Zn", "Se", "Zn", "Se", "Zn", "Te", "Zn", "Se", "Zn", "Se", "Zn", "Se", "Zn", "Se", "Zn", "Te", "Zn", "Se", "Zn", "Se", "Zn", "Se", "Zn", "Se", "Zn", "Se", "Zn", "Te", "Zn", "Te", "Zn", "Te"], "positions_A": [[0.091, 0.001, 1.116], [0.012, 1.579, 3.005], [2.072, 2.961, 3.029], [2.081, 4.432, 1.043], [-0.003, 0.102, 4.942], [0.015, 1.564, 7.097], [2.165, 3.063, 7.08], [2.079, 4.424, 5.021], [0.001, 5.825, 1.017], [0.015, 7.283, 3.021], [2.091, 8.708, 2.96], [2.085, 10.305, 1.053], [0.019, 5.837, 5.047], [0.025, 7.276, 7.09], [1.991, 8.808, 7.175], [2.078, 10.313, 5.033], [4.076, 0.069, 1.014], [4.146, 1.569, 3.012], [6.247, 2.951, 3.025], [6.246, 4.425, 1.041], [4.147, 0.164, 5.055], [4.143, 1.572, 7.099], [6.155, 3.032, 7.086], [6.244, 4.426, 5.026], [4.167, 5.765, 1.109], [4.143, 7.284, 3.021], [6.229, 8.625, 3.032], [6.24, 10.309, 1.04], [4.147, 5.778, 4.954], [4.147, 7.291, 7.088], [6.345, 8.72, 7.077], [6.231, 10.317, 5.024]]}}, "second_layer": {"material": "In0.3125Al0.3125Ga0.375As0.3125P0.25Sb0.4375", "cell": "one special quasirandom structure of 32 atoms", "unstrained_a_by_Vegards_law_A": 5.943, "mean_strain_in_plane_percent": -0.98, "strain_along_growth_axis_percent": 0.55, "mean_tensile_stress_in_plane_GPa": -1.1, "mean_bond_lengths_A": {"Al–As": 2.481, "Al–P": 2.405, "Al–Sb": 2.619, "Ga–As": 2.481, "Ga–P": 2.403, "Ga–Sb": 2.625, "In–As": 2.62, "In–P": 2.564, "In–Sb": 2.755}, "band_gap_eV": {"HSE06": 1.215, "HSE06 with spin–orbit coupling": 1.08}, "HSE06_valleys_above_conduction_edge_eV": {"Γ": [0.0], "L": [0.42, 0.4, 0.22, 0.21], "Δ": [0.49, 0.5, 0.28], "X": [0.46, 0.47, 0.29]}, "splitting_of_top_two_valence_bands_from_its_parents_under_this_strain_eV": 0.075, "small_cells_own_highest_level_above_the_valence_edge_eV": 0.065, "structure_before_relaxing": {"cell_A": [[8.323, 0.0, 0.0], [0.0, 11.77, 0.0], [0.0, 0.0, 8.454]], "symbols": ["Ga", "As", "Al", "P", "In", "As", "In", "As", "In", "Sb", "Al", "As", "In", "Sb", "Ga", "Sb", "Ga", "As", "Al", "P", "Ga", "P", "Ga", "Sb", "Al", "Sb", "Al", "Sb", "In", "P", "Ga", "Sb"], "positions_A": [[0.0, 0.0, 1.057], [0.0, 1.471, 3.17], [2.081, 2.942, 3.17], [2.081, 4.414, 1.057], [0.0, 0.0, 5.284], [0.0, 1.471, 7.397], [2.081, 2.942, 7.397], [2.081, 4.414, 5.284], [0.0, 5.885, 1.057], [0.0, 7.356, 3.17], [2.081, 8.828, 3.17], [2.081, 10.299, 1.057], [0.0, 5.885, 5.284], [0.0, 7.356, 7.397], [2.081, 8.828, 7.397], [2.081, 10.299, 5.284], [4.161, 0.0, 1.057], [4.161, 1.471, 3.17], [6.242, 2.942, 3.17], [6.242, 4.414, 1.057], [4.161, 0.0, 5.284], [4.161, 1.471, 7.397], [6.242, 2.942, 7.397], [6.242, 4.414, 5.284], [4.161, 5.885, 1.057], [4.161, 7.356, 3.17], [6.242, 8.828, 3.17], [6.242, 10.299, 1.057], [4.161, 5.885, 5.284], [4.161, 7.356, 7.397], [6.242, 8.828, 7.397], [6.242, 10.299, 5.284]]}, "structure_after_relaxing": {"cell_A": [[8.323, 0.0, 0.0], [0.0, 11.77, 0.0], [0.0, 0.0, 8.451]], "symbols": ["Ga", "As", "Al", "P", "In", "As", "In", "As", "In", "Sb", "Al", "As", "In", "Sb", "Ga", "Sb", "Ga", "As", "Al", "P", "Ga", "P", "Ga", "Sb", "Al", "Sb", "Al", "Sb", "In", "P", "Ga", "Sb"], "positions_A": [[0.092, 0.074, 1.03], [0.029, 1.609, 2.995], [2.147, 2.955, 3.062], [2.213, 4.346, 1.116], [-0.02, 0.207, 5.276], [-0.075, 1.538, 7.539], [2.15, 2.908, 7.455], [2.145, 4.216, 5.184], [-0.029, 5.602, 1.06], [0.043, 7.459, 3.107], [2.14, 9.025, 3.019], [2.127, 10.441, 1.014], [0.102, 5.781, 5.27], [0.026, 7.426, 7.452], [2.239, 8.855, 7.556], [2.197, 10.327, 5.336], [4.1, 0.129, 1.009], [4.136, 1.487, 3.12], [6.18, 2.866, 2.966], [6.083, 4.265, 1.018], [4.176, 0.235, 5.332], [4.223, 1.43, 7.44], [6.15, 2.814, 7.569], [6.205, 4.164, 5.303], [4.156, 5.729, 0.943], [4.131, 7.332, 3.028], [6.199, 8.878, 3.161], [6.226, 10.389, 1.045], [4.084, 5.941, 5.419], [4.114, 7.329, 7.576], [6.062, 8.732, 7.472], [6.12, 10.29, 5.348]]}}, "superlattice_before_relaxing": {"cell_A": [[8.323, 0.0, 0.0], [0.0, 11.77, 0.0], [0.0, 0.0, 33.081]], "symbols": ["Zn", "Se", "Zn", "Se", "Zn", "Te", "Zn", "Se", "Zn", "Se", "Zn", "Se", "Zn", "Se", "Zn", "Te", "Zn", "Se", "Zn", "Se", "Zn", "Se", "Zn", "Se", "Zn", "Se", "Zn", "Te", "Zn", "Te", "Zn", "Te", "Zn", "Se", "Zn", "Se", "Zn", "Te", "Zn", "Se", "Zn", "Se", "Zn", "Se", "Zn", "Se", "Zn", "Te", "Zn", "Se", "Zn", "Se", "Zn", "Se", "Zn", "Se", "Zn", "Se", "Zn", "Te", "Zn", "Te", "Zn", "Te", "Ga", "As", "Al", "P", "In", "As", "In", "As", "In", "Sb", "Al", "As", "In", "Sb", "Ga", "Sb", "Ga", "As", "Al", "P", "Ga", "P", "Ga", "Sb", "Al", "Sb", "Al", "Sb", "In", "P", "Ga", "Sb", "Ga", "As", "Al", "P", "In", "As", "In", "As", "In", "Sb", "Al", "As", "In", "Sb", "Ga", "Sb", "Ga", "As", "Al", "P", "Ga", "P", "Ga", "Sb", "Al", "Sb", "Al", "Sb", "In", "P", "Ga", "Sb"], "positions_A": [[0.091, 0.001, 1.116], [0.012, 1.579, 3.005], [2.072, 2.961, 3.029], [2.081, 4.432, 1.043], [8.319, 0.102, 4.942], [0.015, 1.564, 7.097], [2.165, 3.063, 7.08], [2.079, 4.424, 5.021], [0.001, 5.825, 1.017], [0.015, 7.283, 3.021], [2.091, 8.708, 2.96], [2.085, 10.305, 1.053], [0.019, 5.837, 5.047], [0.025, 7.276, 7.09], [1.991, 8.808, 7.175], [2.078, 10.313, 5.033], [4.076, 0.069, 1.014], [4.146, 1.569, 3.012], [6.247, 2.951, 3.025], [6.246, 4.425, 1.041], [4.147, 0.164, 5.055], [4.143, 1.572, 7.099], [6.155, 3.032, 7.086], [6.244, 4.426, 5.026], [4.167, 5.765, 1.109], [4.143, 7.284, 3.021], [6.229, 8.625, 3.032], [6.24, 10.309, 1.04], [4.147, 5.778, 4.954], [4.147, 7.291, 7.088], [6.345, 8.72, 7.077], [6.231, 10.317, 5.024], [0.091, 0.001, 9.206], [0.012, 1.579, 11.094], [2.072, 2.961, 11.119], [2.081, 4.432, 9.133], [8.319, 0.102, 13.032], [0.015, 1.564, 15.187], [2.165, 3.063, 15.169], [2.079, 4.424, 13.11], [0.001, 5.825, 9.106], [0.015, 7.283, 11.11], [2.091, 8.708, 11.05], [2.085, 10.305, 9.142], [0.019, 5.837, 13.137], [0.025, 7.276, 15.18], [1.991, 8.808, 15.265], [2.078, 10.313, 13.122], [4.076, 0.069, 9.104], [4.146, 1.569, 11.102], [6.247, 2.951, 11.114], [6.246, 4.425, 9.13], [4.147, 0.164, 13.144], [4.143, 1.572, 15.188], [6.155, 3.032, 15.176], [6.244, 4.426, 13.116], [4.167, 5.765, 9.199], [4.143, 7.284, 11.11], [6.229, 8.625, 11.121], [6.24, 10.309, 9.13], [4.147, 5.778, 13.044], [4.147, 7.291, 15.177], [6.345, 8.72, 15.166], [6.231, 10.317, 13.114], [0.092, 0.074, 17.209], [0.029, 1.609, 19.174], [2.147, 2.955, 19.241], [2.213, 4.346, 17.295], [8.303, 0.207, 21.455], [8.248, 1.538, 23.718], [2.15, 2.908, 23.634], [2.145, 4.216, 21.363], [8.294, 5.602, 17.239], [0.043, 7.459, 19.286], [2.14, 9.025, 19.198], [2.127, 10.441, 17.193], [0.102, 5.781, 21.449], [0.026, 7.426, 23.631], [2.239, 8.855, 23.735], [2.197, 10.327, 21.515], [4.1, 0.129, 17.188], [4.136, 1.487, 19.299], [6.18, 2.866, 19.145], [6.083, 4.265, 17.197], [4.176, 0.235, 21.511], [4.223, 1.43, 23.619], [6.15, 2.814, 23.748], [6.205, 4.164, 21.482], [4.156, 5.729, 17.122], [4.131, 7.332, 19.207], [6.199, 8.878, 19.34], [6.226, 10.389, 17.224], [4.084, 5.941, 21.598], [4.114, 7.329, 23.755], [6.062, 8.732, 23.651], [6.12, 10.29, 21.527], [0.092, 0.074, 25.66], [0.029, 1.609, 27.625], [2.147, 2.955, 27.692], [2.213, 4.346, 25.746], [8.303, 0.207, 29.906], [8.248, 1.538, 32.169], [2.15, 2.908, 32.085], [2.145, 4.216, 29.814], [8.294, 5.602, 25.69], [0.043, 7.459, 27.738], [2.14, 9.025, 27.649], [2.127, 10.441, 25.644], [0.102, 5.781, 29.9], [0.026, 7.426, 32.082], [2.239, 8.855, 32.186], [2.197, 10.327, 29.967], [4.1, 0.129, 25.639], [4.136, 1.487, 27.75], [6.18, 2.866, 27.596], [6.083, 4.265, 25.648], [4.176, 0.235, 29.962], [4.223, 1.43, 32.07], [6.15, 2.814, 32.2], [6.205, 4.164, 29.933], [4.156, 5.729, 25.573], [4.131, 7.332, 27.658], [6.199, 8.878, 27.791], [6.226, 10.389, 25.675], [4.084, 5.941, 30.049], [4.114, 7.329, 32.206], [6.062, 8.732, 32.102], [6.12, 10.29, 29.978]]}, "superlattice_after_relaxing": {"cell_A": [[8.323, 0.0, 0.0], [0.0, 11.77, 0.0], [0.0, 0.0, 33.081]], "symbols": ["Zn", "Se", "Zn", "Se", "Zn", "Te", "Zn", "Se", "Zn", "Se", "Zn", "Se", "Zn", "Se", "Zn", "Te", "Zn", "Se", "Zn", "Se", "Zn", "Se", "Zn", "Se", "Zn", "Se", "Zn", "Te", "Zn", "Te", "Zn", "Te", "Zn", "Se", "Zn", "Se", "Zn", "Te", "Zn", "Se", "Zn", "Se", "Zn", "Se", "Zn", "Se", "Zn", "Te", "Zn", "Se", "Zn", "Se", "Zn", "Se", "Zn", "Se", "Zn", "Se", "Zn", "Te", "Zn", "Te", "Zn", "Te", "Ga", "As", "Al", "P", "In", "As", "In", "As", "In", "Sb", "Al", "As", "In", "Sb", "Ga", "Sb", "Ga", "As", "Al", "P", "Ga", "P", "Ga", "Sb", "Al", "Sb", "Al", "Sb", "In", "P", "Ga", "Sb", "Ga", "As", "Al", "P", "In", "As", "In", "As", "In", "Sb", "Al", "As", "In", "Sb", "Ga", "Sb", "Ga", "As", "Al", "P", "Ga", "P", "Ga", "Sb", "Al", "Sb", "Al", "Sb", "In", "P", "Ga", "Sb"], "positions_A": [[0.085, -0.008, 0.98], [0.005, 1.538, 2.947], [2.088, 2.913, 3.028], [2.121, 4.459, 1.085], [8.305, 0.073, 4.904], [0.011, 1.508, 7.086], [2.163, 3.004, 7.086], [2.075, 4.365, 5.029], [-0.026, 5.752, 1.127], [0.009, 7.231, 3.112], [2.096, 8.652, 2.949], [2.128, 10.299, 1.044], [0.016, 5.781, 5.096], [0.02, 7.237, 7.111], [1.987, 8.776, 7.154], [2.063, 10.276, 5.006], [4.09, 0.104, 0.917], [4.141, 1.517, 2.999], [6.217, 2.906, 3.012], [6.18, 4.37, 0.999], [4.138, 0.114, 5.036], [4.139, 1.517, 7.091], [6.152, 2.977, 7.085], [6.24, 4.37, 5.023], [4.172, 5.92, 0.904], [4.147, 7.227, 2.992], [6.226, 8.563, 3.044], [6.206, 10.278, 1.063], [4.142, 5.721, 4.937], [4.14, 7.246, 7.069], [6.339, 8.679, 7.075], [6.226, 10.278, 5.016], [0.088, -0.048, 9.204], [0.007, 1.516, 11.113], [2.068, 2.908, 11.127], [2.073, 4.374, 9.137], [8.311, 0.018, 13.049], [0.016, 1.564, 15.169], [2.189, 3.053, 15.261], [2.083, 4.359, 13.131], [-0.006, 5.769, 9.102], [0.013, 7.238, 11.08], [2.09, 8.664, 11.04], [2.086, 10.262, 9.132], [0.021, 5.771, 13.066], [0.042, 7.273, 15.05], [1.997, 8.84, 15.356], [2.084, 10.246, 13.126], [4.074, 0.032, 9.103], [4.143, 1.52, 11.108], [6.242, 2.9, 11.117], [6.238, 4.371, 9.128], [4.146, 0.095, 13.134], [4.146, 1.522, 15.177], [6.138, 3.031, 15.257], [6.242, 4.367, 13.126], [4.157, 5.715, 9.181], [4.136, 7.226, 11.108], [6.221, 8.569, 11.112], [6.232, 10.264, 9.131], [4.147, 5.718, 13.043], [4.152, 7.238, 15.201], [6.365, 8.727, 15.251], [6.219, 10.241, 13.119], [0.105, 0.095, 17.39], [0.037, 1.664, 19.27], [2.142, 2.996, 19.246], [2.188, 4.294, 17.249], [8.302, 0.217, 21.505], [8.248, 1.589, 23.731], [2.146, 2.964, 23.624], [2.156, 4.278, 21.356], [8.331, 5.666, 17.19], [0.042, 7.537, 19.216], [2.151, 9.083, 19.227], [2.088, 10.446, 17.21], [0.102, 5.833, 21.383], [0.029, 7.462, 23.598], [2.239, 8.896, 23.755], [2.212, 10.368, 21.544], [4.093, 0.092, 17.283], [4.146, 1.535, 19.317], [6.204, 2.909, 19.16], [6.143, 4.299, 17.231], [4.185, 0.284, 21.53], [4.227, 1.488, 23.625], [6.155, 2.873, 23.752], [6.203, 4.219, 21.488], [4.16, 5.598, 17.281], [4.12, 7.369, 19.224], [6.179, 8.936, 19.324], [6.269, 10.416, 17.197], [4.092, 6.004, 21.622], [4.118, 7.382, 23.776], [6.068, 8.776, 23.663], [6.111, 10.316, 21.532], [0.096, 0.129, 25.669], [0.03, 1.681, 27.611], [2.148, 3.02, 27.674], [2.215, 4.405, 25.733], [8.305, 0.285, 29.877], [8.251, 1.503, 32.187], [2.121, 2.893, 31.998], [2.142, 4.287, 29.794], [8.299, 5.673, 25.697], [0.046, 7.499, 27.782], [2.141, 9.068, 27.655], [2.126, 10.488, 25.654], [0.104, 5.853, 29.987], [0.014, 7.406, 32.242], [2.206, 8.844, 32.091], [2.188, 10.4, 29.948], [4.103, 0.176, 25.637], [4.135, 1.547, 27.737], [6.179, 2.928, 27.582], [6.089, 4.328, 25.645], [4.174, 0.305, 29.95], [4.223, 1.453, 32.065], [6.182, 2.791, 32.103], [6.212, 4.232, 29.909], [4.158, 5.779, 25.58], [4.132, 7.378, 27.663], [6.201, 8.921, 27.788], [6.234, 10.437, 25.679], [4.088, 5.999, 30.063], [4.119, 7.424, 32.174], [6.087, 8.745, 32.0], [6.128, 10.369, 29.947]]}, "run_times": ["r²SCAN+rVV10 relaxation of a strained layer in VASP, 2 runs (32 atoms): 1,936 to 3,031 s each on 16 vCPUs (AMD EPYC).", "r²SCAN and HSE06 levels of a strained layer in VASP, 2 runs (32 atoms): 1,189 to 2,135 s each on 16 vCPUs (AMD EPYC, Intel Xeon).", "r²SCAN levels of a strained layer, without and with spin–orbit coupling, in VASP, 2 runs (32 atoms): 708 to 853 s each on 16 vCPUs (AMD EPYC, Intel Xeon).", "r²SCAN relaxation of the superlattice in VASP (128 atoms): 4,700 s on 60 vCPUs (AMD EPYC)."]}